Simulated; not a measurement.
{"formula": "Zr2Pd3Ag", "space_group": "P4mm", "property": "relaxed structure and formation energy", "method": {"name": "r²SCAN", "program": "dft", "known_error": "On alloys and other crystals with few anions or none in our tests, it missed measured formation enthalpies by 0.05 eV per atom and volumes by 1.5% on average. Its competing phases and elements may have used any of our builds. Put on one zero, their energies agreed within 0.13 meV per atom in nine of ten, but about one magnetic run in fifty ended in another state."}, "notes": ["A learned potential took the relaxation's first steps, and DFT finished it. No distortion of lower symmetry was looked for, except any that an order of spins or orbitals brings, so the crystal may be unstable against one.", "The hull is built from a list of measured and predicted phases of these elements, in the same method. Most of those were relaxed by a learned potential and then loosely by DFT, which in a few left the potential's cell as it was.", "In our tests the cohesive energies of 22 transition metals missed by 0.4 eV per atom on average, and a compound carries its elements' errors in proportion.", "The states at the Fermi level are averaged over about 0.1 eV.", "A label such as Zr1 counts that element's sites, in the structure's order.", "The formation energy is relative to ω-Zr (lower in r²SCAN than its usual form), fcc Pd (ferromagnetic in r²SCAN, unlike the real metal; the moments lower that metal by about 10 meV per Pd atom) and fcc Ag.", "Our list of phases has no other structure of this formula, so none was compared."], "values": {"formation_energy_eV_per_atom": -0.649, "energy_above_hull_meV_per_atom": 0, "cohesive_energy_eV_per_atom": 5.07, "band_gap_eV": 0.0, "states_at_fermi_level_per_eV_per_atom": 0.31, "unenhanced_sommerfeld_coefficient_mJ_per_K2_per_mol_of_atoms": 0.72, "density_g_per_cm3": 9.6, "volume_Å3_per_atom": 17.57, "magnetic_order": "none", "dimensions_of_bonding": 3, "is_polar": true, "nearest_neighbours_Å": {"Zr–Pd": 2.77, "Pd–Pd": 2.84, "Pd–Ag": 2.85}, "neighbours": {"Zr1": "6 Pd (4 at 2.77, 1 at 2.83 and 1 at 3.04 Å), 4 Ag at 2.93 Å and 4 Zr at 3.48 Å", "Zr2": "9 Pd (4 at 2.82, 4 at 2.87 and 1 at 2.92 Å), 1 Ag at 2.91 Å and 4 Zr at 3.48 Å", "Pd1": "5 Zr (4 at 2.82 and 1 at 2.83 Å) and 5 Pd (1 at 2.84 and 4 at 2.91 Å)", "Pd2": "1 Pd at 2.84 Å, 4 Ag at 2.85 Å and 5 Zr (4 at 2.87 and 1 at 3.04 Å)", "Pd3": "5 Zr (4 at 2.77 and 1 at 2.92 Å), 1 Ag at 2.87 Å and 4 Pd at 2.91 Å", "Ag": "5 Pd (4 at 2.85 and 1 at 2.87 Å) and 5 Zr (1 at 2.91 and 4 at 2.93 Å)"}, "shortest_distances_of_other_pairs_Å": {"Ag–Ag": 3.48}, "lowest_mixture_of_other_formulas": [{"formula": "ZrPdAg", "space_group": "I4mm", "share_of_atoms": 0.5, "formation_energy_eV_per_atom": -0.468, "structure_is_from": "OQMD"}, {"formula": "Zr7Pd10", "space_group": "Cmce", "share_of_atoms": 0.258, "formation_energy_eV_per_atom": -0.75, "structure_is_by_analogy": true}, {"formula": "ZrPd3", "space_group": "P6_3/mmc", "share_of_atoms": 0.242, "formation_energy_eV_per_atom": -0.847, "structure_is_from": "the Materials Project"}], "energy_above_that_mixture_meV_per_atom": -17}, "structure": {"cell": {"a": 3.48, "c": 8.705}, "sites": [["Zr", "1a", 0, 0, 0], ["Zr", "1b", 0.5, 0.5, 0.4818], ["Pd", "1a", 0, 0, 0.3245], ["Pd", "1a", 0, 0, 0.6506], ["Pd", "1b", 0.5, 0.5, 0.1465], ["Ag", "1b", 0.5, 0.5, 0.8165]], "relaxed_in": "r²SCAN", "before_relaxation": {"source": "a calculated one from the Open Quantum Materials Database", "space_group": "P4mm", "cell": {"a": 3.489, "c": 8.751}, "sites": [["Zr", "1a", 0, 0, 0], ["Zr", "1b", 0.5, 0.5, 0.4821], ["Pd", "1a", 0, 0, 0.3244], ["Pd", "1a", 0, 0, 0.6503], ["Pd", "1b", 0.5, 0.5, 0.1476], ["Ag", "1b", 0.5, 0.5, 0.817]]}}, "notes_on_the_results": {"notes": ["The relaxed crystal is itself among the listed phases, one from OQMD.", "No lower state came from starting with parallel spins."]}, "run_times": {"relaxation_and_ground_state": ["The learned potential PET-MAD, first guess at the structure, which DFT may not use (6 atoms): 9 s on 4 vCPUs (AMD EPYC).", "r²SCAN single point, 5 runs (6 atoms): from 10 s (100 k-points, spin-polarised) to 20 s (784 k-points) on 4 vCPUs (AMD EPYC), summing to 66 s.", "r²SCAN relaxation (6 atoms, 384 k-points, 4 steps): 18 s on 4 vCPUs (AMD EPYC).", "r²SCAN relaxation (6 atoms, 784 k-points, 4 steps): 10 s on 16 vCPUs (AMD EPYC).", "r²SCAN single point with band energies (6 atoms, 384 k-points, bands at 205 k-points): 18 s on 4 vCPUs (AMD EPYC).", "Together these used 10 vCPU-minutes."]}}